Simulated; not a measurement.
{"formula": "La3AuN", "space_group": "P4/mbm", "property": "electric field gradients and quadrupole couplings", "method": {"name": "r²SCAN+rVV10", "program": "dft", "known_error": "These runs use's own PAW data, which differ from the ground state's."}, "notes": ["The gradients are for atoms at rest. Vzz is the tensor's principal value of largest size. A coupling is the size of eQVzz/h, for the isotope's tabulated quadrupole moment Q (Stone, IAEA, INDC(NDS)-0833, 2021). A site's number counts its element's sites in the structure's order.", "Spin–orbit coupling is left out, which can move the gradients at and beside Au. In our tests it moved some heavy elements' by next to nothing, and Bi's in Bi₂Se₃ by over half."], "caution": "Some of these results are doubtful; see the notes after them.", "values": {"sites": {"La1": {"Vzz_1e21_V_per_m2": -26.4, "asymmetry": 0.0, "isotope": "139La", "quadrupole_coupling_size_MHz": 131, "highest_NQR_line_MHz": 28.1}, "La2": {"Vzz_1e21_V_per_m2": -27.5, "asymmetry": 0.19, "isotope": "139La", "quadrupole_coupling_size_MHz": 137, "highest_NQR_line_MHz": 29.2}, "Au": {"Vzz_1e21_V_per_m2": -12.6, "asymmetry": 0.59, "Vzz_axis": "at right angles to c", "isotope": "197Au", "quadrupole_coupling_size_MHz": 167, "highest_NQR_line_MHz": 88.0}, "N": {"Vzz_1e21_V_per_m2": -0.27, "asymmetry": 0.0, "isotope": "14N", "quadrupole_coupling_size_MHz": 0.135, "highest_NQR_line_MHz": 0.101}}}, "structure": {"cell": {"a": 7.009, "c": 5.117}, "sites": [["La", "2a", 0, 0, 0], ["La", "4h", 0.1879, 0.6879, 0.5], ["Au", "2d", 0, 0.5, 0], ["N", "2b", 0, 0, 0.5]], "relaxed_in": "r²SCAN+rVV10", "starting_structure": "a calculated one from the Alexandria database"}, "ground_state": {"method": "r²SCAN+rVV10", "program": "dft", "energy_above_hull_meV_per_atom": 56, "magnetic_order": "none"}, "notes_on_the_results": {"notes": ["At Au, a coarser mesh of k-points changes the gradient by 6%.", "By Löwdin's projections in the DFT code, Au's d orbitals hold 9.55 electrons, and dxy + dx²−y² − (dxz + dyz)/2 − dz² is −0.05, with z along the axis of Vzz. These counts move charge from anions to cations, so they compare only between sites with like neighbours, and to about 0.03 electron. A positive imbalance makes Vzz more positive, but uneven p orbitals, which aren't counted, often outweigh it.", "The gradient at Au is less sure than the known error says. Those of linear gold(I) were 11 to 38% too small, and those of square-planar gold(III) up to 1.9 mm/s off, most of all where the measured one is near zero.", "At La1, La2 and N, a coarser mesh of k-points may change the gradient by up to a quarter, or by 0.04 × 10²¹ V/m² where it is small.", "The remaining notes are on the crystal's structure and ground state.", "The crystal lies 56 meV per atom above another structure of this formula, one from OQMD in space group Pnma."]}, "run_times": {"this_property": ["r²SCAN+rVV10 single point with electric field gradients (10 atoms, 1,568 k-points): 2.0 min on 4 vCPUs (Intel Xeon).", "r²SCAN+rVV10 single point with electric field gradients on a coarser k-mesh as a check (10 atoms, 784 k-points): 43 s on 4 vCPUs (Intel Xeon).", "r²SCAN+rVV10 single point (10 atoms, 350 k-points): 54 s on 4 vCPUs (Intel Xeon).", "Together these used 14 vCPU-minutes."]}}